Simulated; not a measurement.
{"step": "BH2OC(CF3)(CHC(CF3)(O))* → hfac* + BH2*", "abbreviations": {"hfac": "hexafluoroacetylacetonate, C5HO2F6"}, "face": "Ir(100)", "about": "Part of a network of reactions for the thermal atomic layer deposition of Ir on itself. The slab was cut from the crystal at rev-vdW-DF2's lattice (a = 3.859 Å), and is 7.7 Å thick, with its lowest 60% of atoms held. In rev-vdW-DF2 its surface energy is 22% above that of the lowest face that was tried, (111). In rev-vdW-DF2's tests of this slab with Cl, CO and an adatom, a finer k-mesh than the energies' moved an energy of adsorption by up to 0.009 eV (0.5%), a wider cell (where the site was the same) by 0.02 eV (0.9%), and more held layers by 0.06 eV (3.3%), where the percentages are of those energies' mean size. This face is as it was cut. A real clean Ir(100) takes on a denser, nearly hexagonal top layer, which many adsorbates undo, and which wasn't calculated.", "method": "Plane-wave PAW DFT in our DFT code. rev-vdW-DF2 made the structures and vibrations, from starts that learned potentials proposed, and r²SCAN+rVV10, optB88-vdW and RPBE are single points on those structures. optB88-vdW is close kin to rev-vdW-DF2, so their agreement shows little, and RPBE has no dispersion, so it binds large fragments too weakly. A star marks what is adsorbed. Each fragment is alone in its cell on a clean face, where a film that grows is crowded and rough. Energies are electronic, with no zero-point energy unless they say so. The slab is Ir125, with its lowest 75 atoms held, in a cell of 1.86 nm² by 25 Å, with a dipole correction. Its k-mesh is 2×2 shifted for structures and 3×3 shifted for energies, which are extrapolated from a Gaussian smearing of 0.2 eV. Each energy had a search for lower electronic states. rev-vdW-DF2's also tested for a magnet, and the other methods have spin only where it found one. Reactants and products are each at their lowest found, and apart, from runs that aren't among those timed here.", "search": "The learned potential PET-MAD began 36 scans and 80 guesses with the bonds half made, and refined the lowest.", "known_errors": ["Against 9 binding energies of H, O and small molecules on Ru, Rh and Ir, derived from measurements, the mean absolute error was 0.33 eV (29% of the mean size) in rev-vdW-DF2, 0.49 (43%) in r²SCAN+rVV10, 0.33 (29%) in optB88-vdW and 0.29 (25%) in RPBE. In rev-vdW-DF2, all of them were too strong. RPBE's error is mostly that of NH₃ and two alkanes, which it binds too weakly or not at all. In rev-vdW-DF2, 7 differences between them of over 0.2 eV (0.61 on average) were 25% off, and 100% had the right sign. So rev-vdW-DF2 missed our pass mark (0.2 eV and 25%, with differences under 50% off and 85% right in sign). Trends between faces are barely tested. No measured case had a halogen, a precursor or a large ligand, or was on Mo or a compound.", "A random 162 steps were searched again on PET-MAD alone, about three times as hard and from another seed. In rev-vdW-DF2 its top was over 0.1 eV lower (about 14% of a typical barrier) in 24, and that much higher in 11. Only 10 of the lower ones were converged saddles that lead to the products, and those were at most 0.5 eV lower.", "As a test of the program alone, VASP made r²SCAN+rVV10 single points on the same structures for 1099 steps of smaller fragments without spin. Its barriers differed from our DFT code's by a mean 0.004 eV (0.6% of their mean size), and by at most 0.03."], "outcome": "Its barrier is unknown, which doesn't show that the step is slow. The search with the potential found no path from these reactants to these products.", "notes": ["BH2* has no energy, as it relaxed to B* + 2 H*.", "Whatever has over nine atoms other than H is in a wider cell than the rest. Each energy is taken against its own cell's clean slab."], "run_times": ["a search for a fragment's poses with the learned potential PET-MAD (142 atoms): 2,451 s on 16 vCPUs (Intel Xeon).", "a search for a step's saddles with the learned potential PET-MAD (142 atoms): 7,461 s on 16 vCPUs (Intel Xeon)."]}